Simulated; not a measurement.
{"series": "Wet etching of Si(OH)₃–OSi(OH)₃, with no further water molecules", "what_changes": "the etchant", "about": "These values are gathered from the members' own records, and the series may have further members that aren't given here. A pair of members is compared in the methods that have both. The methods disagree on it if two put it in opposite orders, each by more than any stated margin, and it's otherwise too close to tell if one is within that margin. Signs are counted likewise. A percentage is null where the mean size is within the margin. Agreement between methods doesn't show that they're right.", "quantities": [{"quantity": "the free-energy barrier at 25 °C, in kJ/mol, as the largest rise from the separate reactants, their complex or an intermediate", "methods_and_checks": ["Each cluster is a free molecule, whose name gives the bond that breaks after a dash, or as atoms 1 and 2 of its SMILES, and one step's rate isn't a film's etch rate. The functionals' values are def2-TZVPD single points by PySCF 2.15.1, in SMD water unless another continuum is named, on B3LYP-D4's structures, which a learned potential proposed, and with B3LYP-D4's vibrations. Any CCSD(T) is Psi4 1.11's DLPNO, with MP2's correction to the basis limit and ωB97M-V's solvation. The separate reactants are the cluster alone, and the etchant with its waters, each at 1 mol/L but for water, which is pure. Every method's barrier is along the path whose top is the lowest found by ωB97M-V, though it may start from a minimum beside that path, and every method's highest free energy is on that same path, which needn't be the lowest by the other methods. These calculations missed their check against measurements. ωB97M-V's barriers are 13 kJ/mol (17%) off on average for molecules in water, and order 49 of 53 clearly different pairs rightly, but its differences are about as far off as the measured ones are large. Against films' etch rates it's 27 kJ/mol (30%) off for Si, Ge and their compounds, and 44 (54%) too low for metals' oxides. It orders only 24 of 35 clear pairs of films rightly, and wrongly makes nitride faster than silica in dilute HF, and Ge slower than Si in H₂O₂.", {"for": ["OH⁻", "H₃O⁺ (hydrolysis)", "F⁻", "HF₂⁻"], "about": "The continuum alone hydrates a small ion too weakly, so with few waters the separate reactants lie too high, by tens of kJ/mol where there are none, and the levels above them are too low. The barrier can still be much higher, with so little water to carry a proton or hydrate the group that leaves."}, {"for": ["OH⁻", "H₃O⁺ (hydrolysis)"], "about": "Water's own path also runs in such a bath, so a barrier above water's doesn't mean that this etchant slows the step."}], "members": [{"member": "water", "note": "Associative.", "ωB97M-V": 135.2, "PBE0-D3(BJ)": 134.2, "r²SCAN-D4": 129.6, "LC-ωPBE-D3(BJ)": 138.6, "CCSD(T)": 143.8, "ωB97M-V in C-PCM": 138.5}, {"member": "OH⁻", "note": "Associative.", "ωB97M-V": 38.5, "PBE0-D3(BJ)": 41.9, "r²SCAN-D4": 40.4, "LC-ωPBE-D3(BJ)": 37.1, "CCSD(T)": 41.3, "ωB97M-V in C-PCM": 40.7}, {"member": "H₃O⁺ (hydrolysis)", "note": "Associative.", "ωB97M-V": 87.8, "PBE0-D3(BJ)": 98.1, "r²SCAN-D4": 95.9, "LC-ωPBE-D3(BJ)": 93.1, "CCSD(T)": 91.8, "ωB97M-V in C-PCM": 78.4}, {"member": "HF", "note": "Associative.", "ωB97M-V": 93.6, "PBE0-D3(BJ)": 93.9, "r²SCAN-D4": 87.7, "LC-ωPBE-D3(BJ)": 99.5, "CCSD(T)": 102.6, "ωB97M-V in C-PCM": 100.0}, {"member": "F⁻", "note": "Associative.", "ωB97M-V": 39.7, "PBE0-D3(BJ)": 47.8, "r²SCAN-D4": 44.5, "LC-ωPBE-D3(BJ)": 48.8, "CCSD(T)": 38.2, "ωB97M-V in C-PCM": 41.8}, {"member": "HF₂⁻", "note": "Associative.", "ωB97M-V": 43.9, "PBE0-D3(BJ)": 47.6, "r²SCAN-D4": 46.0, "LC-ωPBE-D3(BJ)": 45.7, "CCSD(T)": 40.9, "ωB97M-V in C-PCM": 43.7}, {"member": "H₃PO₄", "note": "Associative. Its record lists a doubt.", "ωB97M-V": 79.7, "PBE0-D3(BJ)": 84.3, "r²SCAN-D4": 80.7, "LC-ωPBE-D3(BJ)": 77.7, "ωB97M-V in C-PCM": 78.3}], "agreement": {"margin": 4.0, "all methods": {"on_each_member's_sign": {"agree": 7, "disagree": 0}, "on_each_pair's_order": {"agree": 16, "disagree": 1, "too_close_to_tell": 4}}, "PBE0-D3(BJ) against ωB97M-V": {"on_each_member's_sign": {"agree": 7, "disagree": 0}, "on_each_pair's_order": {"agree": 18, "disagree": 1, "too_close_to_tell": 2}, "mean_difference": 4.2, "mean_absolute_difference_as_percent_of_the_mean_size": 6.1, "mean_absolute_difference_in_changes_between_members_as_percent_of_their_mean_size": 11.5}, "r²SCAN-D4 against ωB97M-V": {"on_each_member's_sign": {"agree": 7, "disagree": 0}, "on_each_pair's_order": {"agree": 18, "disagree": 1, "too_close_to_tell": 2}, "mean_difference": 0.914, "mean_absolute_difference_as_percent_of_the_mean_size": 5.7, "mean_absolute_difference_in_changes_between_members_as_percent_of_their_mean_size": 14.5}, "LC-ωPBE-D3(BJ) against ωB97M-V": {"on_each_member's_sign": {"agree": 7, "disagree": 0}, "on_each_pair's_order": {"agree": 19, "disagree": 0, "too_close_to_tell": 2}, "mean_difference": 3.16, "mean_absolute_difference_as_percent_of_the_mean_size": 5.6, "mean_absolute_difference_in_changes_between_members_as_percent_of_their_mean_size": 11.6}, "ωB97M-V in C-PCM against ωB97M-V": {"on_each_member's_sign": {"agree": 7, "disagree": 0}, "on_each_pair's_order": {"agree": 17, "disagree": 0, "too_close_to_tell": 4}, "mean_difference": 0.429, "mean_absolute_difference_as_percent_of_the_mean_size": 4.8, "mean_absolute_difference_in_changes_between_members_as_percent_of_their_mean_size": 13.4}, "CCSD(T) against ωB97M-V": {"on_each_member's_sign": {"agree": 6, "disagree": 0}, "on_each_pair's_order": {"agree": 12, "disagree": 0, "too_close_to_tell": 3}, "mean_difference": 3.32, "mean_absolute_difference_as_percent_of_the_mean_size": 6.6, "mean_absolute_difference_in_changes_between_members_as_percent_of_their_mean_size": 13.3}}}, {"quantity": "the path's highest free energy above the separate reactants at 25 °C, in kJ/mol", "methods_and_checks": ["Each cluster is a free molecule, whose name gives the bond that breaks after a dash, or as atoms 1 and 2 of its SMILES, and one step's rate isn't a film's etch rate. The functionals' values are def2-TZVPD single points by PySCF 2.15.1, in SMD water unless another continuum is named, on B3LYP-D4's structures, which a learned potential proposed, and with B3LYP-D4's vibrations. Any CCSD(T) is Psi4 1.11's DLPNO, with MP2's correction to the basis limit and ωB97M-V's solvation. The separate reactants are the cluster alone, and the etchant with its waters, each at 1 mol/L but for water, which is pure. Every method's barrier is along the path whose top is the lowest found by ωB97M-V, though it may start from a minimum beside that path, and every method's highest free energy is on that same path, which needn't be the lowest by the other methods. These calculations missed their check against measurements. ωB97M-V's barriers are 13 kJ/mol (17%) off on average for molecules in water, and order 49 of 53 clearly different pairs rightly, but its differences are about as far off as the measured ones are large. Against films' etch rates it's 27 kJ/mol (30%) off for Si, Ge and their compounds, and 44 (54%) too low for metals' oxides. It orders only 24 of 35 clear pairs of films rightly, and wrongly makes nitride faster than silica in dilute HF, and Ge slower than Si in H₂O₂.", {"for": ["OH⁻", "H₃O⁺ (hydrolysis)", "F⁻", "HF₂⁻"], "about": "The continuum alone hydrates a small ion too weakly, so with few waters the separate reactants lie too high, by tens of kJ/mol where there are none, and the levels above them are too low. The barrier can still be much higher, with so little water to carry a proton or hydrate the group that leaves."}, {"for": ["OH⁻", "H₃O⁺ (hydrolysis)"], "about": "Water's own path also runs in such a bath, so a barrier above water's doesn't mean that this etchant slows the step."}], "members": [{"member": "water", "ωB97M-V": 135.2, "PBE0-D3(BJ)": 133.5, "r²SCAN-D4": 128.6, "LC-ωPBE-D3(BJ)": 138.6, "CCSD(T)": 143.8, "ωB97M-V in C-PCM": 138.5}, {"member": "OH⁻", "ωB97M-V": -27.2, "PBE0-D3(BJ)": -30.0, "r²SCAN-D4": -35.5, "LC-ωPBE-D3(BJ)": -25.7, "CCSD(T)": -23.5, "ωB97M-V in C-PCM": -50.6}, {"member": "H₃O⁺ (hydrolysis)", "ωB97M-V": 72.7, "PBE0-D3(BJ)": 72.3, "r²SCAN-D4": 72.8, "LC-ωPBE-D3(BJ)": 74.3, "CCSD(T)": 78.4, "ωB97M-V in C-PCM": 46.1}, {"member": "HF", "ωB97M-V": 93.6, "PBE0-D3(BJ)": 93.4, "r²SCAN-D4": 85.1, "LC-ωPBE-D3(BJ)": 99.5, "CCSD(T)": 102.6, "ωB97M-V in C-PCM": 100.0}, {"member": "F⁻", "ωB97M-V": -24.7, "PBE0-D3(BJ)": -23.4, "r²SCAN-D4": -33.7, "LC-ωPBE-D3(BJ)": -12.5, "CCSD(T)": -29.5, "ωB97M-V in C-PCM": -22.3}, {"member": "HF₂⁻", "ωB97M-V": 23.3, "PBE0-D3(BJ)": 27.9, "r²SCAN-D4": 16.1, "LC-ωPBE-D3(BJ)": 34.2, "CCSD(T)": 22.8, "ωB97M-V in C-PCM": 25.2}, {"member": "H₃PO₄", "ωB97M-V": 76.0, "PBE0-D3(BJ)": 72.8, "r²SCAN-D4": 68.7, "LC-ωPBE-D3(BJ)": 72.7, "ωB97M-V in C-PCM": 68.0}], "agreement": {"margin": 4.0, "all methods": {"on_each_member's_sign": {"agree": 7, "disagree": 0}, "on_each_pair's_order": {"agree": 19, "disagree": 2}}, "PBE0-D3(BJ) against ωB97M-V": {"on_each_member's_sign": {"agree": 7, "disagree": 0}, "on_each_pair's_order": {"agree": 19, "disagree": 0, "too_close_to_tell": 2}, "mean_difference": -0.343, "mean_absolute_difference_as_percent_of_the_mean_size": 3.1, "mean_absolute_difference_in_changes_between_members_as_percent_of_their_mean_size": 4.3}, "r²SCAN-D4 against ωB97M-V": {"on_each_member's_sign": {"agree": 7, "disagree": 0}, "on_each_pair's_order": {"agree": 19, "disagree": 0, "too_close_to_tell": 2}, "mean_difference": -6.69, "mean_absolute_difference_as_percent_of_the_mean_size": 10.4, "mean_absolute_difference_in_changes_between_members_as_percent_of_their_mean_size": 4.1}, "LC-ωPBE-D3(BJ) against ωB97M-V": {"on_each_member's_sign": {"agree": 7, "disagree": 0}, "on_each_pair's_order": {"agree": 19, "disagree": 0, "too_close_to_tell": 2}, "mean_difference": 4.6, "mean_absolute_difference_as_percent_of_the_mean_size": 8.6, "mean_absolute_difference_in_changes_between_members_as_percent_of_their_mean_size": 9.0}, "ωB97M-V in C-PCM against ωB97M-V": {"on_each_member's_sign": {"agree": 7, "disagree": 0}, "on_each_pair's_order": {"agree": 19, "disagree": 0, "too_close_to_tell": 2}, "mean_difference": -6.29, "mean_absolute_difference_as_percent_of_the_mean_size": 15.9, "mean_absolute_difference_in_changes_between_members_as_percent_of_their_mean_size": 21.0}, "CCSD(T) against ωB97M-V": {"on_each_member's_sign": {"agree": 6, "disagree": 0}, "on_each_pair's_order": {"agree": 14, "disagree": 0, "too_close_to_tell": 1}, "mean_difference": 3.62, "mean_absolute_difference_as_percent_of_the_mean_size": 8.6, "mean_absolute_difference_in_changes_between_members_as_percent_of_their_mean_size": 8.1}}}, {"quantity": "the free energy of the whole reaction with the neutral reagent, between separate molecules with no explicit water at 25 °C, in kJ/mol", "methods_and_checks": ["Each cluster is a free molecule, whose name gives the bond that breaks after a dash, or as atoms 1 and 2 of its SMILES, and one step's rate isn't a film's etch rate. The functionals' values are def2-TZVPD single points by PySCF 2.15.1, in SMD water unless another continuum is named, on B3LYP-D4's structures, which a learned potential proposed, and with B3LYP-D4's vibrations. Any CCSD(T) is Psi4 1.11's DLPNO, with MP2's correction to the basis limit and ωB97M-V's solvation. The separate reactants are the cluster alone, and the etchant with its waters, each at 1 mol/L but for water, which is pure.", "Against eight measured equilibria, ωB97M-V's net reactions are 28 kJ/mol (109%) too favourable for the four in which HF replaces a borate's OH, and 6 (47%) off on average for the rest.", {"for": ["HF"], "about": "Against the NBS tables (Wagman et al., J. Phys. Chem. Ref. Data 11, Suppl. 2, 1982), ωB97M-V in SMD hydrates a lone HF 14 kJ/mol (43%) too weakly, and a water 4 kJ/mol (16%) too strongly, which by itself makes the side with HF too high."}], "members": [{"member": "water", "ωB97M-V": 0.0, "PBE0-D3(BJ)": 0.2, "r²SCAN-D4": -0.7, "LC-ωPBE-D3(BJ)": 1.8, "CCSD(T)": 1.7, "ωB97M-V in C-PCM": 1.0}, {"member": "HF", "ωB97M-V": -34.1, "PBE0-D3(BJ)": -32.7, "r²SCAN-D4": -37.0, "LC-ωPBE-D3(BJ)": -31.2, "CCSD(T)": -33.4, "ωB97M-V in C-PCM": -30.8}, {"member": "H₃PO₄", "ωB97M-V": 7.5, "PBE0-D3(BJ)": 7.2, "r²SCAN-D4": 7.6, "LC-ωPBE-D3(BJ)": 7.4, "CCSD(T)": 7.5, "ωB97M-V in C-PCM": 6.6}], "agreement": {"margin": 4.0, "all methods": {"on_each_member's_sign": {"agree": 2, "disagree": 0, "too_close_to_tell": 1}, "on_each_pair's_order": {"agree": 3, "disagree": 0}}, "PBE0-D3(BJ) against ωB97M-V": {"on_each_member's_sign": {"agree": 2, "disagree": 0, "too_close_to_tell": 1}, "on_each_pair's_order": {"agree": 3, "disagree": 0}, "mean_difference": 0.433, "mean_absolute_difference_as_percent_of_the_mean_size": 4.6, "mean_absolute_difference_in_changes_between_members_as_percent_of_their_mean_size": 4.1}, "r²SCAN-D4 against ωB97M-V": {"on_each_member's_sign": {"agree": 2, "disagree": 0, "too_close_to_tell": 1}, "on_each_pair's_order": {"agree": 3, "disagree": 0}, "mean_difference": -1.17, "mean_absolute_difference_as_percent_of_the_mean_size": 8.9, "mean_absolute_difference_in_changes_between_members_as_percent_of_their_mean_size": 7.2}, "LC-ωPBE-D3(BJ) against ωB97M-V": {"on_each_member's_sign": {"agree": 2, "disagree": 0, "too_close_to_tell": 1}, "on_each_pair's_order": {"agree": 3, "disagree": 0}, "mean_difference": 1.53, "mean_absolute_difference_as_percent_of_the_mean_size": 11.5, "mean_absolute_difference_in_changes_between_members_as_percent_of_their_mean_size": 7.2}, "CCSD(T) against ωB97M-V": {"on_each_member's_sign": {"agree": 2, "disagree": 0, "too_close_to_tell": 1}, "on_each_pair's_order": {"agree": 3, "disagree": 0}, "mean_difference": 0.8, "mean_absolute_difference_as_percent_of_the_mean_size": 5.8, "mean_absolute_difference_in_changes_between_members_as_percent_of_their_mean_size": 4.1}, "ωB97M-V in C-PCM against ωB97M-V": {"on_each_member's_sign": {"agree": 2, "disagree": 0, "too_close_to_tell": 1}, "on_each_pair's_order": {"agree": 3, "disagree": 0}, "mean_difference": 1.13, "mean_absolute_difference_as_percent_of_the_mean_size": 12.5, "mean_absolute_difference_in_changes_between_members_as_percent_of_their_mean_size": 10.1}}}]}